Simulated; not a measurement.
{"formula": "LaZnC", "space_group": "C2/m", "property": "magnetic moments under pressure", "method": {"name": "r²SCAN, from cells of slightly less and more volume with the shape and atoms relaxed, at 0 K", "program": "dft", "known_error": "In our tests of r²SCAN on three strongly magnetic metals, the net moment's fall with pressure was within 12% of the measured one in two of them, but three times too small in YFe₂, and in 29 crystals whose d ln m/d ln V was 1 or more, another meta-GGA found no magnetic order in half, and typically differed by a factor of two in the rest."}, "caution": "Some of these results are doubtful; see the notes after them.", "structure": {"cell": {"a": 7.722, "b": 4.014, "c": 8.134, "beta": 104.44}, "sites": [["La", "4i", 0.0868, 0, 0.302], ["Zn", "4i", 0.3397, 0, 0.0014], ["C", "4i", 0.4158, 0, 0.4583]], "relaxed_in": "r²SCAN", "starting_structure": "a calculated one from the Alexandria database"}, "values": {"log_moment_slope_with_log_volume": null, "hydrostatic_bulk_modulus_GPa": 61.5}, "ground_state": {"method": "r²SCAN", "program": "dft", "energy_above_hull_meV_per_atom": 26, "magnetic_order": "ferromagnetic", "kind_of_order_is_decided_in_this_method": false}, "notes_on_the_results": {"notes": ["With 2% less and more volume (steps of 0.02 in ln V), and the shape and atoms relaxed, in the same magnetic order, the pressure changes by +1.26 and −1.19 GPa, which is a bulk modulus of 61.5 GPa. Each 1% of volume changes a by 0.09%, b by 0.28% and c by 0.63%, and the angles too.", "The integral of the spin density's size, which is 0.07 μB per atom, changes by −16.22% when squeezed and by −3.84% when stretched. Those make no single slope, as where the spin state changes. The squeezed side alone gives a d ln m/d ln V of 8.11 and the stretched side −1.92, and neither counts as a result.", "The remaining notes are on the crystal's structure and ground state.", "The magnetic order is undecided, since no order with opposed spins was tried. DFT often gives a metal weak moments that the real one lacks, so this one's may not be real."]}, "run_times": {"this_property": ["r²SCAN relaxation in a fixed cell, 9 runs (6 atoms, 720 k-points, spin-polarised): from 21 s (1 step) to 56 s (6 steps) on 16 vCPUs (AMD EPYC), summing to 6.4 min."]}}